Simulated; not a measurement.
{"formula": "YBr3", "space_group": "R-3", "property": "one free layer's structure and bands, and the energy to peel it off the crystal", "method": {"name": "r²SCAN+rVV10, with HSE06 for the gap that is marked so", "program": "dft", "known_error": "In our tests its exfoliation energies lay within the wide scatter of measurements for three crystals and 35% under the one measurement for a fourth, the gaps of 11 monolayers were on average a fifth narrower than tunnelling spectra give on a substrate (which itself narrows them), and the ionisation energies of three dichalcogenides were within 0.15 eV of the usual values on a substrate, so that with the narrow gaps their affinities came out 0.4 to 0.6 eV too large, while wide-gap BN's ionisation energy was 1.5 eV too small. Those tests were all without HSE06."}, "notes": ["The layer's values leave out spin–orbit coupling.", "The shortest contact between the crystal's layers is Br–Br.", "The layer was relaxed with about 14 Å of vacuum between its images, keeping its symmetry, and wasn't tested for distortions or unstable vibrations. Its cell is converged to about 0.3% by its stress, with any steps made between relaxations in fixed cells.", "The space group and the ground state are the bulk crystal's, as are the sizes of the errors in the later notes, though their warnings about the method hold for the layer too.", "The remaining notes are on the crystal's structure and ground state.", "The gap of a halide in r²SCAN+rVV10 is typically 25 to 35% too narrow, by our tests."], "caution": "Some of these results are doubtful; see the notes after them.", "values": {"exfoliation_energy_meV_per_Å2": 10.3, "exfoliation_energy_meV_per_atom": 56, "layer_band_gap_eV": 4.57, "layer_gap_is_direct": true, "layer_valence_top_at": "M", "layer_conduction_bottom_at": "M", "layer_band_gap_hse06_eV": 5.32, "layer_ionisation_energy_eV": 7.9, "layer_electron_affinity_eV": 3.33, "layer_magnetic_order": "none", "layer_thickness_between_outermost_nuclei_Å": 3.19, "layer_strain_when_freed_percent": 0.4, "layer_spacing_in_the_crystal_Å": 6.33, "shortest_contact_between_layers_Å": 3.91}, "structure": {"free_layer": {"layer_group_in_its_standard_setting": "p-31m", "cell": {"a": 7.089, "b": 7.089, "gamma": 120.0}, "columns": ["element", "x", "y", "height_Å"], "atoms": [["Y", 0.3333, 0.6667, 0.0], ["Y", 0.6667, 0.3333, 0.0], ["Br", 0.0, 0.3534, -1.596], ["Br", 0.3534, 0.0, -1.596], ["Br", 0.6466, 0.6466, -1.596], ["Br", 0.0, 0.6466, 1.596], ["Br", 0.3534, 0.3534, 1.596], ["Br", 0.6466, 0.0, 1.596]], "relaxed_in": "r²SCAN+rVV10"}, "bulk_crystal": {"cell": {"a": 7.064, "c": 18.998}, "sites": [["Y", "6c", 0, 0, 0.1663], ["Br", "18f", 0.0009, 0.3501, 0.4163]], "relaxed_in": "r²SCAN+rVV10", "starting_structure": "a calculated one from the Materials Cloud three-dimensional crystals database, as copied in the data set Massive Atomic Diversity"}}, "ground_state": {"method": "r²SCAN+rVV10", "program": "dft", "energy_above_hull_meV_per_atom": 0, "magnetic_order": "none"}, "notes_on_the_results": {"notes": ["Where the edges lie is less sure than the gap, since other valleys may come close.", "In HSE06, by the DFT code, at the same positions and without spin–orbit coupling, the layer's gap is 5.32 eV, direct or nearly so. The crystal's gap in HSE06 is 4.96 eV."]}, "run_times": {"this_property": ["r²SCAN+rVV10 single point, 7 runs (8 atoms): from 6 s to 14 s (both of those: 80 k-points) on 4 vCPUs (AMD EPYC), summing to 71 s.", "r²SCAN+rVV10 relaxation in a fixed cell, 3 runs (8 atoms, 16 k-points, cell with vacuum, 4 steps): 7 to 16 s each on 4 vCPUs (AMD EPYC), summing to 38 s.", "r²SCAN+rVV10 single point with band energies, 2 runs (8 atoms, 16 k-points, cell with vacuum): 7 s (bands at 25 k-points) and 9 s (bands at 28 k-points) on 16 vCPUs (AMD EPYC).", "HSE06 single point with band energies, 2 runs (8 atoms): 9 s (25 k-points, bands at 2 k-points) and 20 s (12 k-points, bands at 3 k-points, cell with vacuum) on 16 vCPUs (AMD EPYC).", "Together these used 19 vCPU-minutes."]}}